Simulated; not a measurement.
{"formula": "Ba3CuAu3", "space_group": "Imm2", "property": "plasma frequency and Fermi velocity", "method": {"name": "r²SCAN", "program": "The DFT code and BoltzTraP2 26.3.1", "known_error": "In our tests on 28 metals, its plasma frequencies missed the measured ones by 13% in the median and were mostly too high, most of all in the magnets Fe and FeSn, at 1.7 and 2.6 times the measured."}, "notes": ["BoltzTraP2 interpolated the bands from 1163 irreducible k-points. The sums over the Fermi surface are at 300 K, without spin–orbit coupling. The plasma frequency is Drude's, unscreened. All electrons are taken to have one mean free path λ, which isn't calculated. Correlations that make electrons heavier are left out."], "structure": {"cell": {"a": 4.474, "b": 4.67, "c": 20.736}, "sites": [["Ba", "2a", 0, 0, 0], ["Ba", "2a", 0, 0, 0.3608], ["Ba", "2b", 0, 0.5, 0.1807], ["Cu", "2b", 0, 0.5, 0.6135], ["Au", "2a", 0, 0, 0.5493], ["Au", "2a", 0, 0, 0.827], ["Au", "2b", 0, 0.5, 0.7378]], "relaxed_in": "r²SCAN", "starting_structure": "a calculated one from the Alexandria database"}, "values": {"plasma_frequency_eV": 3.19, "rms_fermi_velocity_1e5_m_per_s": 4.31, "resistivity_times_mean_free_path_1e-16_ohm_m2": 23.8, "lowest_plasma_frequency_eV": 2.88, "highest_plasma_frequency_eV": 3.73, "resistivity_times_mean_free_path_along_best_axis_1e-16_ohm_m2": 19.7, "resistivity_times_mean_free_path_along_worst_axis_1e-16_ohm_m2": 27.1}, "ground_state": {"method": "r²SCAN", "program": "dft", "energy_above_hull_meV_per_atom": 48, "magnetic_order": "none"}, "notes_on_the_results": {"notes": ["The plasma frequency is 3.73 eV along b, 2.90 along a and 2.88 along c, with a root mean square of 3.19. On their own k-mesh, these sums have 0.65 states per eV and atom at the Fermi level.", "The resistivity times λ is 19.7 × 10⁻¹⁶ Ω m² along b, 26.1 along c and 27.1 along a, with a harmonic mean of 23.8."]}, "run_times": {"this_property": ["r²SCAN single point with band energies (7 atoms, 200 k-points, bands at 73 k-points): 30 s on 4 vCPUs (AMD EPYC).", "r²SCAN single point with band energies, 6 runs (7 atoms, 200 k-points): from 17 s (bands at 192 k-points) to 42 s (bands at 1,163 k-points) on 16 vCPUs (AMD EPYC), summing to 2.6 min.", "BoltzTraP2, band interpolation and Boltzmann transport, 4 runs (7 atoms, 5 bands): from 5 s (73 irreducible k-points) to 13 s (1,163 irreducible k-points) on 4 vCPUs (AMD EPYC), summing to 29 s.", "Together these used 45 vCPU-minutes."]}}